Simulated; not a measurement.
{"formula": "C6H16CoN10O8", "space_group": "P-1", "property": "magnetic ground state among collinear orders", "method": {"name": "r²SCAN+rVV10", "program": "dft", "known_error": "On insulators without a U in our tests, it told rightly whether a magnet has a net moment or is an antiferromagnet in 124 of 135, missed measured ordered moments by 0.4 μB on average, and gave an order to 9 of 22 that really have none. Its competing phases and elements may have used any of our builds. Put on one zero, their energies agreed within 0.13 meV per atom in nine of ten, but about one magnetic run in fifty ended in another state."}, "notes": ["The moments are spins alone, and a site's is that within a sphere whose radius is about 0.4 of its atom's shortest bond.", "Without a U, the gap in r²SCAN+rVV10 of a compound with moments on an open d shell can be several times too narrow."], "caution": "Some of these results are doubtful; see the notes after them.", "values": {"magnetic_order": "ferromagnetic", "kind_of_order_is_decided_in_this_method": false, "net_moment_μB_per_formula_unit": 3.0, "magnetisation_T": 0.1, "site_moments_μB": {"Co": 2.6}, "list_of_orders": [{"order": "spins opposed in all of the Co–Co pairs at 5.99 Å, all at 6.33 Å and none at 9.28 Å", "energy_meV_per_magnetic_atom": -0.1}, {"order": "spins opposed in all of the Co–Co pairs at 5.99 Å, all at 6.33 Å and all at 9.28 Å", "energy_meV_per_magnetic_atom": -0.1}, {"order": "spins opposed in none of the Co–Co pairs at 5.99 Å, all at 6.33 Å and none at 9.28 Å", "energy_meV_per_magnetic_atom": -0.1}, {"order": "spins opposed in none of the Co–Co pairs at 5.99 Å, all at 6.33 Å and all at 9.28 Å", "energy_meV_per_magnetic_atom": -0.1}, {"order": "parallel spins", "energy_meV_per_magnetic_atom": 0}]}, "structure": {"cell": {"a": 5.994, "b": 6.334, "c": 9.281, "alpha": 80.98, "beta": 85.09, "gamma": 77.44}, "sites": [["Co", "1a", 0, 0, 0], ["C", "2i", 0.2729, 0.2817, 0.4542], ["C", "2i", 0.4255, 0.4176, 0.2064], ["C", "2i", 0.4316, 0.7917, 0.8429], ["O", "2i", 0.1171, 0.9002, 0.2094], ["O", "2i", 0.1968, 0.2465, 0.9508], ["O", "2i", 0.2688, 0.7657, 0.9328], ["O", "2i", 0.4829, 0.9732, 0.7924], ["N", "2i", 0.0276, 0.3922, 0.282], ["N", "2i", 0.0719, 0.2364, 0.5079], ["N", "2i", 0.0721, 0.6916, 0.6021], ["N", "2i", 0.2472, 0.3776, 0.3145], ["N", "2i", 0.4652, 0.2486, 0.5247], ["H", "2i", 0.0359, 0.8719, 0.305], ["H", "2i", 0.1169, 0.377, 0.8908], ["H", "2i", 0.2478, 0.9639, 0.2215], ["H", "2i", 0.3164, 0.1712, 0.8857], ["H", "2i", 0.3483, 0.5245, 0.1118], ["H", "2i", 0.3859, 0.73, 0.5321], ["H", "2i", 0.4759, 0.1388, 0.6177], ["H", "2i", 0.4619, 0.4975, 0.7488]], "relaxed_in": "r²SCAN+rVV10", "starting_structure": "a measured one from the Crystallography Open Database"}, "ground_state": {"method": "r²SCAN+rVV10", "program": "dft", "energy_above_hull_meV_per_atom": 172}, "notes_on_the_results": {"notes": ["By their coarse meshes of k-points, the list's energies can be several meV off.", "The lowest orders that were compared lie within 1 meV per magnetic atom of each other, so in this method the crystal would order only below about 10 K, if at all, unless other pairs of spins couple more strongly.", "Its volume ends 6% smaller than in the measured structure from which it began. The calculation leaves out thermal and zero-point expansion.", "The magnetic order is undecided, since the lowest states are too close to rank with confidence. One of them has opposed spins and no net moment, and the values are for another.", "No state is clearly lower than this one, of those found from nine collinear starts. The list's distances and energies, per Co, are from rougher runs with fewer k-points, on the structure relaxed from parallel spins. With the full k-points, and relaxed only where that promised a gain, the best other state lies 0.1 meV per Co lower. That is so slight that parallel spins are shown by convention. The list leaves out further states, from 0.0 up.", "Other spin states of Co were relaxed from the one that is given, of a net 3 μB per Co, with any net moment held. They kept its symmetry, so another distortion could lower them. The state of 1 μB lies 602 meV per Co higher."]}}